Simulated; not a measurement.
{"formula": "MgNiAs", "space_group": "R-3m", "property": "plasma frequency and Fermi velocity", "method": {"name": "r²SCAN", "program": "The DFT code and BoltzTraP2 26.3.1", "known_error": "In our tests on 28 metals, its plasma frequencies missed the measured ones by 13% in the median and were mostly too high, most of all in the magnets Fe and FeSn, at 1.7 and 2.6 times the measured."}, "notes": ["BoltzTraP2 interpolated the bands from 213 irreducible k-points. The sums over the Fermi surface are at 300 K, without spin–orbit coupling. The plasma frequency is Drude's, unscreened. All electrons are taken to have one mean free path λ, which isn't calculated. Correlations that make electrons heavier are left out."], "caution": "The crystal's structure or ground state is in some doubt; see the notes after the results.", "values": {"plasma_frequency_eV": 4.29, "rms_fermi_velocity_1e5_m_per_s": 5.01, "resistivity_times_mean_free_path_1e-16_ohm_m2": 14.3, "lowest_plasma_frequency_eV": 4.14, "highest_plasma_frequency_eV": 4.36, "resistivity_times_mean_free_path_along_best_axis_1e-16_ohm_m2": 14.1, "resistivity_times_mean_free_path_along_worst_axis_1e-16_ohm_m2": 14.3}, "structure": {"cell": {"a": 4.052, "c": 19.646}, "sites": [["Mg", "6c", 0, 0, 0.2288], ["Ni", "6c", 0, 0, 0.3629], ["As", "3a", 0, 0, 0], ["As", "3b", 0, 0, 0.5]], "relaxed_in": "r²SCAN", "starting_structure": "a calculated one from the Alexandria database"}, "ground_state": {"method": "r²SCAN", "program": "dft", "energy_above_hull_meV_per_atom": 31, "magnetic_order": "none"}, "notes_on_the_results": {"notes": ["The plasma frequency is 4.36 eV in the ab plane and 4.14 along c, with a root mean square of 4.29. On their own k-mesh, these sums have 0.44 states per eV and atom at the Fermi level.", "The resistivity times λ is 14.3 × 10⁻¹⁶ Ω m² in the ab plane and 14.1 along c, with a harmonic mean of 14.3.", "The remaining notes are on the crystal's structure and ground state.", "Another structure of this formula, one from OQMD in space group P4/nmm, lies 20 meV per atom below the crystal."]}, "run_times": {"this_property": ["r²SCAN single point with band energies, 3 runs (6 atoms, 500 k-points): from 7 s (bands at 213 k-points) to 21 s (bands at 320 k-points) on 4 vCPUs, summing to 42 s.", "BoltzTraP2, band interpolation and Boltzmann transport, 2 runs (6 atoms, 5 bands): 6 s (213 irreducible k-points) and 7 s (98 irreducible k-points) on 4 vCPUs (AMD EPYC).", "Together these used 3.7 vCPU-minutes."]}}